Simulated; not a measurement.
{"formula": "Ge5TeSe4", "space_group": "C2/m", "property": "band gap", "method": {"name": "HSE06, without phonons or spin–orbit coupling, but for the values that name the coupling", "program": "dft"}, "notes": ["The change that spin–orbit coupling makes to the gap is from HSE06 made self-consistent with it.", "Coordinates of k are in the reciprocal axes of the conventional cell."], "structure": {"cell": {"a": 13.344, "b": 4.028, "c": 9.889, "beta": 119.41}, "sites": [["Ge", "2a", 0, 0, 0], ["Ge", "4i", 0.2057, 0, 0.8047], ["Ge", "4i", 0.4012, 0, 0.6166], ["Te", "2c", 0, 0, 0.5], ["Se", "4i", 0.2017, 0, 0.2914], ["Se", "4i", 0.406, 0, 0.1058]], "relaxed_in": "r²SCAN", "starting_structure": "a calculated one from the Alexandria database"}, "values": {"band_gap_eV": 0.34, "gap_type": "direct", "valence_top_at": "zone-boundary point k = (1, 0, −0.5)", "conduction_bottom_at": "zone-boundary point k = (1, 0, −0.5)", "least_direct_gap_eV": 0.34, "band_gap_with_spin_orbit_eV": 0.3, "least_direct_gap_with_spin_orbit_eV": 0.3}, "ground_state": {"method": "r²SCAN", "program": "dft", "energy_above_hull_meV_per_atom": 104, "band_gap_eV": 0.18, "band_gap_with_spin_orbit_eV": 0.12, "magnetic_order": "none"}, "notes_on_the_results": {"notes": ["The coupling changes the ground state's gap, and its direct gaps on average, by so little that the bands are taken not to be inverted by it."], "on_the_method": {"known_error": "In our tests on 27 semiconductors to which it gave under 1 eV, HSE06 missed the measured gap by 0.2 eV on average."}}, "run_times": {"this_property": ["HSE06 single point with band energies, 8 runs (10 atoms): from 23 s (36 k-points, bands at 5 k-points) to 47 s (81 k-points, bands at 5 k-points) on 16 vCPUs (AMD EPYC), summing to 4.7 min.", "HSE06+SOC single point with band energies, 3 runs (10 atoms, 54 k-points): from 2.5 min (bands at 1 k-point) to 3.2 min (bands at 5 k-points) on 32 vCPUs (AMD EPYC), summing to 8.6 min.", "Together these used 5.8 vCPU-hours."]}}